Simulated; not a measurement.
{"series": "Guests making the same hops into vacancies of amorphous W₅₀Si₂₀N₃₀, in which only the guest changes", "guest": "Ru", "host": "amorphous W₅₀Si₂₀N₃₀", "what": "One Ru atom on a site of W, hopping into a vacancy of that site's element beside it. A real glass needn't diffuse by vacancies, which can close up, above all when it's warm.", "method": "Plane-wave PAW DFT in our DFT code, in neutral cells at the host's own lattice, with a Gaussian smearing of 0.1 eV and no vibrational terms. r²SCAN relaxed the atoms to about 0.025 eV/Å, and ran climbing-image elastic bands to 0.06, at the one k-point (¼, ¼, ¼) and without the program's default test that a top has only one unstable direction. Its energies are single points with a search for lower electronic states, on a shifted 2×2×2 mesh, with a smooth cutoff centred on 510 eV, and are extrapolated to no smearing. PBEsol and RPBE have the same structures, scaled to the host's volume in that functional, with no relaxation or search of their own, so a very low barrier can come out negative. They start from r²SCAN's state, or for a foreign guest from V to Ni afresh, with a moment on it.", "search": "The learned potential PET-MAD-S 1.6 tried 24 random vacancies, each with up to three of its nearest like atoms. 24 stayed open at both ends of a hop with a barrier, and each took its easiest such hop. r²SCAN ran 12 of them for the host's own atom, and these are among those that it confirmed. So they aren't a fair sample of all its sites, and probably favour that atom over a guest. A guest starts from that atom's band. The potential also relaxed three bowed paths for it, and r²SCAN ran the lowest that went another way, if that was about as low. Other neighbours' hops, and the vacancy's way back round the guest, weren't tried.", "definitions": "The substitution energy is that of exchanging a host atom for the guest, with both elements as reservoirs. It and the binding count from any lower state to which the host relaxed once its atom was put back (host_settled_by_eV). A vacancy's formation energy is against its own element too. The binding is positive where the guest makes the vacancy cheaper to form. The barrier is the path's top over its start. The activation over the host's own atom is the guest's barrier, less that atom's on the same hop and less the binding. An element's reference is its crystal, relaxed in each functional: hexagonal close-packed Ru; body-centred cubic W. A rate is (kT/h) exp(−barrier/kT), with that prefactor assumed, for a guest that is already at the start. It ignores the hop back, and so is no rate of diffusion. Neighbours lie within 0.45 Å of the sum of the two covalent radii. Charges and volumes are Bader's, and are null where the program warned of unstable basins at or beside the guest, and for Be, whose charges proved erratic. Moments are Hirshfeld's, and in a host that is otherwise no magnet a small one on the cell alone may be an artefact. atoms_near lists those within 3.6 Å of the guest, by their x, y and z from it in Å. band is at the one k-point, and gives each image's distance of the guest from its start in Å, and its energy in eV. Of the other bands, an unfinished one was usually stopped as too high, so its top is no saddle, and one to no well ends under 0.05 eV below its top. band's_warnings are the program's own codes. estimated_change_at_a_relaxed_volume_eV comes from the pressures and the bulk modulus, and isn't included in any value.", "lab_check": "This sort of host hasn't been checked. In metallic glasses, changes between guests in the main method's mean activation over the host's own atom missed those in measured activation energies of diffusion by 105% of their size.", "known_errors": "Sites differ, and one guest's barriers in one host scatter by a median 60% of their mean. A missed path leaves a barrier too high. Twice as many bowed paths from another seed moved 48 barriers by a mean of 0.000 eV (0.0% of their mean size). Going from the one k-point to the mesh moved 1309 barriers of voids and vacancies by a mean of 0.05 eV (5% of their mean size), and a 3×3×3 mesh then moved 16 voids' barriers by a mean of 0.02 eV (1% of their mean size). VASP's r²SCAN, on the same structures, differed from 23 barriers by a mean of 0.005 eV (0.5% of their mean size). The test of a top's order left 13 voids' barriers unchanged, 12 of them in metallic glasses. Three more, in trial cells of nitrides, gave no comparison, as the repeat found a lower start. No larger cell was tried.", "note": "These cells have only 0.4 to 0.9 N beside each Si, against 2.2 to 3.2 in our W–Si–N glasses with more N. So fast a quench may leave too few Si–N bonds, and the effect on these values is untested.", "the_host": {"cells": "3 periodic cells with no surface, chosen from four or five for a low energy and no strong Bragg peak, though so small a cell can be partly ordered or demixed. Learned potentials quenched them from the melt (NEP89, under 1 GPa, at about 8 and 30 K/ps; PET-MAD-S 1.6 at about 200 K/ps), with springs to keep hot anions from pairing. The learned PET-MAD-S 1.6 annealed each briefly and kept whichever of 340 or more local disturbances, swaps of unlike atoms among them, lowered it, and r²SCAN relaxed it to about zero stress. Such a glass can still settle further, and a deposited film can be more porous, less pure or crystalline.", "atoms_in_a_cell": {"N": 33, "Si": 22, "W": 55}, "in_r²SCAN_without_spin": {"density_g_cm3": 13.04, "one_cell's_rough_bulk_modulus_GPa": 250, "states_at_the_Fermi_level_per_eV_and_atom": 0.35, "mean_Bader_charges_e": {"N": -1.6, "Si": 0.22, "W": 0.87}}}, "over_the_hops": {"on_W_sites": {"substitution_energy_eV": {"count": 4, "mean": {"r²SCAN": 0.28, "PBEsol": 0.42, "RPBE": 0.28}, "r²SCAN's_range": [-0.24, 1.06], "r²SCAN's_standard_error": 0.28, "methods'_agreement_beyond_0.05_eV": {"on_each_member's_sign": {"agree": 3, "disagree": 0, "too_close_to_tell": 1}, "on_each_pair's_order": {"agree": 6, "disagree": 0}}}, "binding_to_the_vacancy_eV": {"count": 3, "mean": {"r²SCAN": 0.22, "PBEsol": 0.15, "RPBE": 0.16}, "r²SCAN's_range": [0.17, 0.28], "r²SCAN's_standard_error": 0.03, "methods'_agreement_beyond_0.05_eV": {"on_each_member's_sign": {"agree": 3, "disagree": 0}, "on_each_pair's_order": {"agree": 0, "disagree": 3}}}, "barrier_eV": {"count": 3, "mean": {"r²SCAN": 1.31, "PBEsol": 1.28, "RPBE": 1.2}, "r²SCAN's_range": [0.48, 2.38], "r²SCAN's_standard_error": 0.56, "methods'_agreement_beyond_0.05_eV": {"on_each_member's_sign": {"agree": 3, "disagree": 0}, "on_each_pair's_order": {"agree": 3, "disagree": 0}}}, "activation_over_the_host's_own_atom_eV": {"count": 3, "mean": {"r²SCAN": -0.36, "PBEsol": -0.36, "RPBE": -0.34}, "r²SCAN's_range": [-0.7, 0.02], "r²SCAN's_standard_error": 0.21, "methods'_agreement_beyond_0.05_eV": {"on_each_member's_sign": {"agree": 2, "disagree": 0, "too_close_to_tell": 1}, "on_each_pair's_order": {"agree": 3, "disagree": 0}}}}}, "hops": [{"hop": 1, "cell": 1, "between_sites_of": "W", "barrier_eV": {"r²SCAN": 0.48, "PBEsol": 0.46, "RPBE": 0.39}, "end_over_start_eV": {"r²SCAN": -0.13, "PBEsol": -0.24, "RPBE": -0.23}, "substitution_energy_eV": {"r²SCAN": 0.32, "PBEsol": 0.48, "RPBE": 0.31}, "binding_to_the_vacancy_eV": {"r²SCAN": 0.28, "PBEsol": 0.06, "RPBE": 0.18}, "activation_over_the_host's_own_atom_eV": {"r²SCAN": -0.41, "PBEsol": -0.32, "RPBE": -0.38}, "barrier_of_the_host's_own_atom_eV": {"r²SCAN": 0.62, "PBEsol": 0.72, "RPBE": 0.6}, "vacancy's_formation_energy_with_no_guest_eV": {"r²SCAN": 0.87, "PBEsol": 1.11, "RPBE": 0.58}, "log10_of_the_hop's_rate_per_s": {"100 °C": {"r²SCAN": 6.3, "PBEsol": 6.7, "RPBE": 7.7, "spread": 1.4}, "400 °C": {"r²SCAN": 9.5, "PBEsol": 9.7, "RPBE": 10.2, "spread": 0.7}}, "in_r²SCAN": {"with_no_vacancy": {"distance_from_the_site_Å": 0.4, "neighbours": {"N": {"count": 4, "shortest_Å": 2.09, "mean_Å": 2.22}, "Si": {"count": 3, "shortest_Å": 2.4, "mean_Å": 2.73}, "W": {"count": 5, "shortest_Å": 2.58, "mean_Å": 2.91}}, "charge_e": 0.2, "volume_Å³": 15.0, "moment_μB": 0.0}, "at_the_start": {"neighbours": {"N": {"count": 4, "shortest_Å": 2.14, "mean_Å": 2.23}, "Si": {"count": 3, "shortest_Å": 2.34, "mean_Å": 2.7}, "W": {"count": 4, "shortest_Å": 2.76, "mean_Å": 2.97}}, "charge_e": 0.24, "volume_Å³": 16.7, "moment_μB": 0.0, "atoms_near": "N -0.59 1.61 -1.28; N -2.07 -0.51 -0.37; N 2.16 0.11 0.18; Si 0.53 -1.69 -1.52; N 0.70 -1.58 1.70; W 1.74 2.11 0.38; W -2.37 1.55 -0.32; Si 2.24 -1.55 0.90; Si -0.12 0.81 -2.76; W 2.34 0.33 -1.86; N 1.93 -2.40 -0.67; W -1.84 -2.60 -0.74; N 0.19 3.24 0.70"}, "at_the_top": {"neighbours": {"N": {"count": 2, "shortest_Å": 2.02, "mean_Å": 2.06}, "Si": {"count": 2, "shortest_Å": 2.39, "mean_Å": 2.69}, "W": {"count": 4, "shortest_Å": 2.74, "mean_Å": 2.99}}, "charge_e": 0.2, "volume_Å³": 18.1, "moment_μB": 0.9, "cell's_moment_μB": 0.9, "moment's_size_in_each_method_μB": {"r²SCAN": 0.9, "PBEsol": 0.0, "RPBE": 0.5}}, "moving_most_across_the_top": "the guest", "at_the_end": {"neighbours": {"N": {"count": 3, "shortest_Å": 2.02, "mean_Å": 2.09}, "W": {"count": 8, "shortest_Å": 2.7, "mean_Å": 3.14}}, "charge_e": 0.45, "volume_Å³": 17.0, "moment_μB": 0.0}, "jump_Å": 2.83, "neighbours_left_behind": 9, "other_atoms_that_moved_over_1_Å": [], "band": [[0.0, 0.0], [0.3, 0.22], [0.9], [1.4, 0.51], [1.9, 0.48], [2.0, 0.04], [2.8, -0.03]], "other_bands'_tops_eV": ["0.93"], "moved_with_spin": false, "rise_in_the_cell's_pressure_from_start_to_top_GPa": -0.15, "estimated_change_at_a_relaxed_volume_eV": {"barrier": 0.0}}}, {"hop": 2, "cell": 2, "between_sites_of": "W", "barrier_eV": {"r²SCAN": 2.38, "PBEsol": 2.21, "RPBE": 2.26}, "end_over_start_eV": {"r²SCAN": 1.61, "PBEsol": 1.25, "RPBE": 1.49}, "substitution_energy_eV": {"r²SCAN": 0.01, "PBEsol": 0.18, "RPBE": -0.01}, "binding_to_the_vacancy_eV": {"r²SCAN": 0.2, "PBEsol": 0.25, "RPBE": 0.12}, "activation_over_the_host's_own_atom_eV": {"r²SCAN": 0.02, "PBEsol": 0.05, "RPBE": 0.05}, "barrier_of_the_host's_own_atom_eV": {"r²SCAN": 2.16, "PBEsol": 1.92, "RPBE": 2.09}, "vacancy's_formation_energy_with_no_guest_eV": {"r²SCAN": 1.07, "PBEsol": 1.34, "RPBE": 0.92}, "log10_of_the_hop's_rate_per_s": {"100 °C": {"r²SCAN": -19.3, "PBEsol": -17.0, "RPBE": -17.6, "spread": 2.3}, "400 °C": {"r²SCAN": -4.7, "PBEsol": -3.4, "RPBE": -3.8, "spread": 1.3}}, "in_r²SCAN": {"with_no_vacancy": {"distance_from_the_site_Å": 0.2, "neighbours": {"N": {"count": 1, "shortest_Å": 2.02, "mean_Å": 2.02}, "Si": {"count": 3, "shortest_Å": 2.44, "mean_Å": 2.51}, "W": {"count": 9, "shortest_Å": 2.67, "mean_Å": 3.04}}, "charge_e": -0.42, "volume_Å³": 16.1, "moment_μB": 0.0}, "at_the_start": {"neighbours": {"N": {"count": 1, "shortest_Å": 2.09, "mean_Å": 2.09}, "Si": {"count": 3, "shortest_Å": 2.47, "mean_Å": 2.49}, "W": {"count": 8, "shortest_Å": 2.62, "mean_Å": 3.03}}, "charge_e": -0.39, "volume_Å³": 16.7, "moment_μB": 0.0}, "at_the_top": {"neighbours": {"N": {"count": 2, "shortest_Å": 2.34, "mean_Å": 2.37}, "Si": {"count": 2, "shortest_Å": 2.39, "mean_Å": 2.52}, "W": {"count": 8, "shortest_Å": 2.64, "mean_Å": 3.04}}, "charge_e": -0.23, "volume_Å³": 16.8, "moment_μB": 0.6, "cell's_moment_μB": 0.6, "moment's_size_in_each_method_μB": {"r²SCAN": 0.6, "PBEsol": 0.0, "RPBE": 0.0}}, "moving_most_across_the_top": "the guest", "at_the_end": {"neighbours": {"N": {"count": 2, "shortest_Å": 2.01, "mean_Å": 2.12}, "Si": {"count": 2, "shortest_Å": 2.43, "mean_Å": 2.53}, "W": {"count": 10, "shortest_Å": 2.7, "mean_Å": 3.08}}, "charge_e": -0.2, "volume_Å³": 16.4, "moment_μB": 0.0}, "jump_Å": 3.13, "neighbours_left_behind": 9, "other_atoms_that_moved_over_1_Å": [], "band": [[0.0, 0.0], [0.1, 0.26], [0.6, 1.04], [1.3, 1.5], [1.8], [2.1, 1.92], [2.8, 2.38], [3.2, 1.81], [3.1, 1.57]], "moved_with_spin": false, "rise_in_the_cell's_pressure_from_start_to_top_GPa": -0.76, "estimated_change_at_a_relaxed_volume_eV": {"barrier": -0.04}}}, {"hop": 3, "cell": 2, "between_sites_of": "W", "no_barrier": "The guest hardly rests at its start, as its path rises by under 0.05 eV, on the band or in the single points.", "no_binding": "The pair falls from its start with hardly any barrier, so that is no resting place.", "substitution_energy_eV": {"r²SCAN": 1.06, "PBEsol": 1.13, "RPBE": 1.01}, "barrier_of_the_host's_own_atom_eV": {"r²SCAN": 0.49, "PBEsol": 0.6, "RPBE": 0.44}, "in_r²SCAN": {"with_no_vacancy": {"distance_from_the_site_Å": 0.2, "neighbours": {"N": {"count": 4, "shortest_Å": 1.99, "mean_Å": 2.09}, "W": {"count": 8, "shortest_Å": 2.68, "mean_Å": 3.01}}, "charge_e": 0.58, "volume_Å³": 14.7, "moment_μB": 0.0}, "at_the_start": {"neighbours": {"N": {"count": 4, "shortest_Å": 1.91, "mean_Å": 2.14}, "W": {"count": 7, "shortest_Å": 2.63, "mean_Å": 3.06}}, "volume_Å³": 15.8, "moment_μB": 0.0, "atoms_near": "N 1.71 -0.86 -0.08; N -1.05 -1.67 -0.41; N -1.06 1.73 0.10; N 0.09 0.56 -2.56; W -1.20 1.14 2.05; W 0.85 -2.58 -0.06; W -1.40 -1.88 1.63; W -1.08 -1.13 -2.53; N 0.78 -2.24 -2.11; W 0.10 3.32 0.48; W 1.56 1.85 -2.40; W -3.03 1.71 -0.14; Si -3.50 -0.54 0.47; Si 1.08 2.29 2.56"}}}, {"hop": 4, "cell": 3, "between_sites_of": "W", "barrier_eV": {"r²SCAN": 1.06, "PBEsol": 1.16, "RPBE": 0.95}, "end_over_start_eV": {"r²SCAN": -0.47, "PBEsol": -0.31, "RPBE": -0.44}, "substitution_energy_eV": {"r²SCAN": -0.24, "PBEsol": -0.11, "RPBE": -0.2}, "binding_to_the_vacancy_eV": {"r²SCAN": 0.17, "PBEsol": 0.14, "RPBE": 0.18}, "activation_over_the_host's_own_atom_eV": {"r²SCAN": -0.7, "PBEsol": -0.81, "RPBE": -0.67}, "barrier_of_the_host's_own_atom_eV": {"r²SCAN": 1.58, "PBEsol": 1.82, "RPBE": 1.44}, "vacancy's_formation_energy_with_no_guest_eV": {"PBEsol": 1.72, "RPBE": 1.43}, "log10_of_the_hop's_rate_per_s": {"100 °C": {"r²SCAN": -1.4, "PBEsol": -2.7, "RPBE": 0.1, "spread": 2.8}, "400 °C": {"r²SCAN": 5.2, "PBEsol": 4.5, "RPBE": 6.0, "spread": 1.5}}, "in_r²SCAN": {"with_no_vacancy": {"distance_from_the_site_Å": 0.1, "neighbours": {"N": {"count": 1, "shortest_Å": 2.06, "mean_Å": 2.06}, "Si": {"count": 3, "shortest_Å": 2.4, "mean_Å": 2.46}, "W": {"count": 8, "shortest_Å": 2.85, "mean_Å": 3.03}}, "charge_e": -0.29, "volume_Å³": 16.3, "moment_μB": 0.0}, "at_the_start": {"neighbours": {"N": {"count": 1, "shortest_Å": 2.06, "mean_Å": 2.06}, "Si": {"count": 3, "shortest_Å": 2.36, "mean_Å": 2.42}, "W": {"count": 7, "shortest_Å": 2.81, "mean_Å": 3.05}}, "charge_e": -0.38, "volume_Å³": 16.9, "moment_μB": 0.0}, "at_the_top": {"neighbours": {"Si": {"count": 3, "shortest_Å": 2.32, "mean_Å": 2.49}, "W": {"count": 6, "shortest_Å": 2.66, "mean_Å": 3.04}}, "charge_e": -0.63, "volume_Å³": 19.7, "moment_μB": 0.0, "atoms_near": "Si 0.87 1.46 -1.57; Si -1.62 -0.40 1.68; W 2.30 -1.20 0.60; Si -2.64 -0.33 -0.88; N -0.50 -1.40 -2.44; W -2.46 1.67 0.55; W 1.30 -0.72 -2.70; W 2.33 1.70 1.13; N 1.16 -2.90 0.21; W 0.17 -2.17 2.31; W 0.08 3.07 0.84; N -1.36 3.05 -0.61"}, "moving_most_across_the_top": "the guest", "at_the_end": {"neighbours": {"N": {"count": 1, "shortest_Å": 2.17, "mean_Å": 2.17}, "Si": {"count": 2, "shortest_Å": 2.29, "mean_Å": 2.46}, "W": {"count": 9, "shortest_Å": 2.7, "mean_Å": 2.98}}, "charge_e": -0.56, "volume_Å³": 17.6, "moment_μB": 0.0}, "jump_Å": 2.82, "neighbours_left_behind": 6, "other_atoms_that_moved_over_1_Å": [], "band": [[0.0, 0.0], [0.1, 0.11], [0.3, 0.35], [0.8, 0.65], [1.2, 0.97], [1.7, 0.79], [1.9, 0.78], [2.1, 0.86], [2.4, 0.41], [2.7, -0.2], [2.8, -0.44]], "moved_with_spin": false, "rise_in_the_cell's_pressure_from_start_to_top_GPa": 0.01, "estimated_change_at_a_relaxed_volume_eV": {"barrier": 0.0}}}], "run_times": ["r²SCAN relaxations and elastic bands in our DFT code, for a hop into a vacancy, 8 runs (109 atoms): 31 to 70 s each on one H200.", "searches for lower electronic states, and single points in r²SCAN, PBEsol and RPBE, in our DFT code, 4 runs (109 atoms): 2,200 to 2,543 s each on 16 vCPUs (AMD EPYC).", "a search for paths on the learned potential PET-MAD-S 1.6, 4 runs (109 atoms): 414 to 914 s each on 4 vCPUs (AMD EPYC, Intel Xeon).", "searches for lower electronic states, and single points in r²SCAN, PBEsol and RPBE, in our DFT code, 11 runs (109 to 110 atoms): 29 to 111 s each on one H200.", "r²SCAN relaxations in our DFT code, of a guest on the host's site, 4 runs (110 atoms): 147 to 218 s each on 8 vCPUs (AMD EPYC).", "r²SCAN relaxation of an element's crystal in our DFT code, 2 runs (1 to 2 atoms): 9 to 12 s each on 8 vCPUs (AMD EPYC).", "PBEsol relaxation of an element's crystal in our DFT code, 2 runs (1 to 2 atoms): 7 to 9 s each on 8 vCPUs (AMD EPYC).", "RPBE relaxation of an element's crystal in our DFT code, 2 runs (1 to 2 atoms): 8 s each on 8 vCPUs (AMD EPYC)."]}